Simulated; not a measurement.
{"formula": "Co9Si4B2", "space_group": "I-42m", "property": "electric field gradients and quadrupole couplings", "method": {"name": "r²SCAN", "program": "dft", "known_error": "In our tests on 74 crystals, none a known magnet or with a U, 83 quadrupole couplings lay typically 10% from the measured ones, but small ones can be far off, and in four salts with nearly degenerate d orbitals Fe's Mössbauer splittings were mostly 1.6 to 3 times too large."}, "notes": ["The gradients are for atoms at rest. Vzz is the tensor's principal value of largest size. A coupling is the size of eQVzz/h, for the isotope's tabulated quadrupole moment Q (Stone, IAEA, INDC(NDS)-0833, 2021). A site's number counts its element's sites in the structure's order.", "The gradients are those of the magnetic state, whose order, uneven filling of the orbitals or slight distortion can give a site a gradient or an asymmetry that the structure's symmetry forbids. Where it makes a site's atoms differ, the largest is given. An NQR line leaves out the hyperfine field of that order, which would split it.", "The remaining notes are on the crystal's structure and ground state.", "r²SCAN can give a metal moments that are too large, or that the real one lacks, and can choose the wrong order."], "caution": "Some of these results are doubtful; see the notes after them.", "values": {"sites": {"Co1": {"Vzz_1e21_V_per_m2": -5.53, "asymmetry": 0.0, "isotope": "59Co", "quadrupole_coupling_size_MHz": 56.1, "highest_NQR_line_MHz": 12.0}, "Co2": {"Vzz_1e21_V_per_m2": 2.33, "asymmetry": 0.7, "isotope": "59Co", "quadrupole_coupling_size_MHz": 23.7, "highest_NQR_line_MHz": 4.8}, "Si": {"Vzz_1e21_V_per_m2": 4.34, "asymmetry": 0.04}, "B": {"Vzz_1e21_V_per_m2": 0.71, "asymmetry": 0.45, "Vzz_axis": "along c (towards a neighbouring B)", "isotope": "11B", "quadrupole_coupling_size_MHz": 0.701, "highest_NQR_line_MHz": 0.362}}}, "structure": {"cell": {"a": 8.479, "c": 4.151}, "sites": [["Co", "2a", 0, 0, 0], ["Co", "16j", 0.0774, 0.2947, 0.2437], ["Si", "8i", 0.1553, 0.1553, 0.7068], ["B", "4c", 0, 0.5, 0]], "relaxed_in": "r²SCAN", "starting_structure": "a calculated one, made by putting other elements into a structure from the Materials Project or the Crystallography Open Database and relaxing it with the learned potential PET-OMat"}, "ground_state": {"method": "r²SCAN", "program": "dft", "energy_above_hull_meV_per_atom": 0, "magnetic_order": "ferromagnetic"}, "notes_on_the_results": {"notes": ["By Löwdin's projections, B's p orbital along the axis of Vzz holds 0.81 electrons, and the two across it 1.00 each on average. These counts move charge from anions to cations, so they compare only between sites with like neighbours, and to about 0.03 electron. In our tests an imbalance of under 0.2 electron followed the gradient poorly.", "At Co1, Co2 and Si, a coarser mesh of k-points may change the gradient by up to a quarter, or by 0.04 × 10²¹ V/m² where it is small."]}, "run_times": {"this_property": ["r²SCAN single point with electric field gradients, 2 runs (15 atoms, spin-polarised): 57 s (648 k-points) and 92 s (1,215 k-points) on 16 vCPUs (AMD EPYC).", "r²SCAN single point (15 atoms, 648 k-points, spin-polarised): 62 s on 16 vCPUs (AMD EPYC).", "Together these used 56 vCPU-minutes."]}}